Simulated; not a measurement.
{"formula": "Cs2Tl2PtO6", "space_group": "C2/m", "property": "spin–orbit splittings at the band edges", "method": {"name": "r²SCAN with spin–orbit coupling", "program": "dft", "known_error": "In our tests on 11 semiconductors with no atom heavier than tellurium, r²SCAN's split-off energies were typically 5% under the measured ones (in Carrier and Wei, arXiv:cond-mat/0403409), while its gaps are usually too narrow, and its spin splittings have had only one test against measurement (Sakano et al., arXiv:1205.3005)."}, "notes": ["The bands, and so the gap, were made self-consistent with spin–orbit coupling, with no atom moved.", "The crystal has an inversion, which with time reversal keeps every level twofold, so no band's spins are split.", "Coordinates of k are in the reciprocal axes of the conventional cell.", "The remaining notes are on the crystal's structure and ground state.", "In our tests on compounds of Rh, Ir, Pd, Pt or Au with oxygen or a halogen, the gap in r²SCAN was typically 30 to 50% narrower than HSE06's, which may itself be too wide."], "values": {"r²SCAN_gap_without_the_coupling_eV": 1.56, "r²SCAN_gap_with_the_coupling_eV": 1.48, "valence_top_at": "zone-boundary point k = (0, 1, 0)", "conduction_bottom_at": "Γ", "valence_spin_splitting_meV": 0, "valence_spin_splitting_coefficient_α_eV_Å": 0, "conduction_spin_splitting_meV": 0, "conduction_spin_splitting_coefficient_α_eV_Å": 0}, "structure": {"cell": {"a": 5.912, "b": 10.099, "c": 7.042, "beta": 106.56}, "sites": [["Cs", "4g", 0, 0.1684, 0], ["Tl", "4h", 0, 0.3346, 0.5], ["Pt", "2c", 0, 0, 0.5], ["O", "4i", 0.2388, 0, 0.3438], ["O", "8j", 0.2006, 0.1474, 0.6576]], "relaxed_in": "r²SCAN", "starting_structure": "a guess, made by putting other elements into another crystal's structure, and relaxing or resizing it with learned potentials"}, "ground_state": {"method": "r²SCAN", "program": "dft", "energy_above_hull_meV_per_atom": 0, "magnetic_order": "none"}, "notes_on_the_results": {"notes": ["Without the coupling, neither edge is a threefold level that lies clear of the other bands, so no split-off energy is given."]}, "run_times": {"this_property": ["r²SCAN+SOC single point with band energies (11 atoms, 48 k-points, with a search for the band edges over many further k-points): 23 s on 16 vCPUs (Intel Xeon)."]}}